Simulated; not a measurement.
{"formula": "Ba6SnGe2", "space_group": "Immm", "property": "relaxed structure and formation energy", "method": {"name": "r²SCAN", "program": "dft", "known_error": "On alloys and other crystals with few anions or none in our tests, it missed measured formation enthalpies by 0.05 eV per atom and volumes by 1.5% on average. Its competing phases and elements may have used any of our builds. Put on one zero, their energies agreed within 0.13 meV per atom in nine of ten, but about one magnetic run in fifty ended in another state."}, "notes": ["A learned potential took the relaxation's first steps, and DFT finished it. No distortion of lower symmetry was looked for, except any that an order of spins or orbitals brings, so the crystal may be unstable against one.", "The values with spin–orbit coupling rest on a further run, with no atom moved and the spins started along c. All the others leave it out.", "The hull is built from a list of measured and predicted phases of these elements, in the same method. Most of those were relaxed by a learned potential and then loosely by DFT, which in a few left the potential's cell as it was.", "A label such as Ba1 counts that element's sites, in the structure's order.", "The formation energy is relative to bcc Ba, grey Sn and diamond Ge.", "Our list of phases has no other structure of this formula, so none was compared.", "r²SCAN can choose the wrong magnetic order, or give one to a crystal that really has none."], "caution": "Some of these results are doubtful; see the notes after them.", "structure": {"cell": {"a": 10.885, "b": 11.63, "c": 11.988}, "sites": [["Ba", "8l", 0, 0.2019, 0.2266], ["Ba", "8m", 0.3017, 0, 0.329], ["Ba", "8n", 0.2865, 0.1787, 0], ["Sn", "2a", 0, 0, 0], ["Sn", "2c", 0.5, 0.5, 0], ["Ge", "4g", 0, 0.3772, 0], ["Ge", "4j", 0.5, 0, 0.1108]], "relaxed_in": "r²SCAN", "before_relaxation": {"source": "a calculated one from the Alexandria database", "space_group": "Immm", "cell": {"a": 11.033, "b": 11.67, "c": 12.005}, "sites": [["Ba", "8l", 0, 0.1985, 0.2285], ["Ba", "8m", 0.3043, 0, 0.3277], ["Ba", "8n", 0.2853, 0.1798, 0], ["Sn", "2a", 0, 0, 0], ["Sn", "2c", 0.5, 0.5, 0], ["Ge", "4g", 0, 0.3733, 0], ["Ge", "4j", 0.5, 0, 0.1106]]}}, "values": {"formation_energy_eV_per_atom": -0.61, "energy_above_hull_meV_per_atom": 72, "cohesive_energy_eV_per_atom": 3.19, "band_gap_eV": 0.26, "gap_is_direct": false, "least_direct_gap_eV": 0.28, "density_g_per_cm3": 4.76, "volume_Å3_per_atom": 42.16, "magnetic_order": "antiferromagnetic", "kind_of_order_is_decided_in_this_method": true, "net_moment_μB_per_formula_unit": 0.0, "formation_energy_with_spin_orbit_eV_per_atom": -0.612, "band_gap_with_spin_orbit_eV": 0.26, "dimensions_of_bonding": 3, "is_polar": false, "nearest_neighbours_Å": {"Ge–Ge": 2.66, "Ba–Ge": 3.3, "Ba–Sn": 3.59}, "neighbours": {"Ba1": "2 Ge at 3.40 and 3.98 Å, 2 Sn at 3.59 and 4.03 Å and 8 Ba (4 at 4.14, 2 at 4.22 and 2 at 4.25 Å)", "Ba2": "3 Ge (2 at 3.30 and 1 at 3.39 Å), 1 Sn at 3.87 Å and 10 Ba at 4.10 to 4.46 Å", "Ba3": "3 Ge (2 at 3.39 and 1 at 3.88 Å), 2 Sn at 3.75 and 4.40 Å and 9 Ba at 4.14 to 4.46 Å", "Sn1": "8 Ba (4 at 3.59 and 4 at 3.75 Å) [cube]", "Sn2": "12 Ba (4 at 3.87, 4 at 4.03 and 4 at 4.40 Å) [icosahedron]", "Ge1 and Ge2": "1 Ge at 2.66 to 2.86 Å and 8 Ba (6 at 3.30 to 3.40 and 2 at 3.88 to 3.98 Å)"}, "lowest_mixture_of_other_formulas": [{"formula": "Ba2Ge", "space_group": "Pnma", "share_of_atoms": 0.667, "formation_energy_eV_per_atom": -0.64, "structure_is_from": "the Materials Project"}, {"formula": "Ba2Sn", "space_group": "Pnma", "share_of_atoms": 0.333, "formation_energy_eV_per_atom": -0.769, "structure_is_from": "the Materials Project"}], "energy_above_that_mixture_meV_per_atom": 72}, "notes_on_the_results": {"notes": ["The least direct gap lies at the zone-boundary point k = (0.5, 0.5, 0). Here k is in the reciprocal axes of the conventional cell.", "Spin–orbit coupling changes the gap by at most a third, and on average narrows the direct gaps by under a third of the least one, so the bands are taken not to be inverted by it.", "In r²SCAN, a gap as narrow as this crystal's is often half the real one, or less."]}, "run_times": {"relaxation_and_ground_state": ["The learned potential PET-MAD, first guess at the structure, which DFT may not use (18 atoms): 21 s on 4 vCPUs (AMD EPYC).", "r²SCAN single point, 2 runs (18 atoms): 37 s (45 k-points, light settings) and 76 s (16 k-points, spin-polarised) on 4 vCPUs (Intel Xeon).", "r²SCAN single point, 10 runs (spin-polarised, light settings): from 19 s to 67 s (both of those: 18 atoms, 45 k-points) on 16 vCPUs, summing to 5.3 min.", "r²SCAN relaxation, 6 runs (18 atoms): from 23 s (5×5×5 k-mesh, 2 steps) to 67 s (72 k-points, spin-polarised, 3 steps) on 16 vCPUs (Intel Xeon), summing to 4.7 min.", "r²SCAN single point with band energies, 4 runs (18 atoms, spin-polarised): from 31 s (3×3×3 k-mesh, bands at 11 k-points) to 95 s (72 k-points, bands at 77 k-points) on 16 vCPUs (Intel Xeon), summing to 4.9 min.", "r²SCAN+SOC single point with band energies, 2 runs (18 atoms, 3×3×3 k-mesh): 61 s (bands at 11 k-points) and 1.8 min (with a search for the band edges over many further k-points) on 16 vCPUs (Intel Xeon).", "Together these used 4.9 vCPU-hours."]}}